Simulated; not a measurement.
{"formula": "Mn3FeRh12", "space_group": "P4/mmm", "property": "magnetic ground state among collinear orders", "method": {"name": "r²SCAN", "program": "dft", "known_error": "On metals of V to Ni other than oxides and halides in our tests, it told rightly whether a magnet has a net moment or is an antiferromagnet in 82 of 96, made strong magnets' net moments 14% too large on average, and gave moments to 13 of 22 that have no magnetic order. Its competing phases and elements may have used any of our builds. Put on one zero, their energies agreed within 0.13 meV per atom in nine of ten, but about one magnetic run in fifty ended in another state."}, "notes": ["The moments are spins alone, and a site's is that within a sphere whose radius is about 0.4 of its atom's shortest bond.", "A label such as Mn1 counts that element's sites, in the structure's order.", "Moments that are too large can reverse the polarisation's sign, as they do in iron.", "r²SCAN puts the magnetic metals Cr, Fe and Co too low in energy beside many of their compounds, so one that has been made can seem unstable, most of all where that element is among its competing phases.", "In our tests r²SCAN made most magnetic metals' net moments too large, a few by over half. A weak moment can be several times too large, and even a large one may not be real."], "caution": "Some of these results are doubtful; see the notes after them.", "values": {"magnetic_order": "ferrimagnetic", "kind_of_order_is_decided_in_this_method": true, "net_moment_μB_per_formula_unit": 0.61, "magnetisation_T": 0.033, "site_moments_μB": {"Mn1": 3.72, "Mn2": -3.73, "Fe": 3.33, "Rh1": 0.13, "Rh2": 0.37, "Rh3": -0.07, "Rh5": 0.23}, "spin_polarisation_at_fermi_level_percent": -7, "list_of_orders": [{"order": "the ground state's order (spins opposed in all of the Fe–Mn2 pairs at 3.79 Å, none of the Mn1–Mn1 pairs at 3.80 Å and all of the Mn1–Mn2 pairs at 3.81 Å)", "energy_meV_per_magnetic_atom": -137}, {"order": "spins opposed in none of the Fe–Mn2 pairs at 3.79 Å, half of the Mn1–Mn1 pairs at 3.80 Å and none of the Mn1–Mn2 pairs at 3.81 Å", "energy_meV_per_magnetic_atom": -123}, {"order": "spins opposed in all of the Fe–Mn2 pairs at 3.79 Å, half of the Mn1–Mn1 pairs at 3.80 Å and none of the Mn1–Mn2 pairs at 3.81 Å", "energy_meV_per_magnetic_atom": -91}, {"order": "Fe opposed to Mn (spins opposed in all of the Fe–Mn2 pairs at 3.79 Å, none of the Mn1–Mn1 pairs at 3.80 Å and none of the Mn1–Mn2 pairs at 3.81 Å)", "energy_meV_per_magnetic_atom": -90}, {"order": "parallel spins", "energy_meV_per_magnetic_atom": 0}]}, "structure": {"cell": {"a": 3.788, "c": 15.225}, "sites": [["Mn", "1a", 0, 0, 0], ["Mn", "2g", 0, 0, 0.251], ["Fe", "1b", 0, 0, 0.5], ["Rh", "1c", 0.5, 0.5, 0], ["Rh", "1d", 0.5, 0.5, 0.5], ["Rh", "2h", 0.5, 0.5, 0.251], ["Rh", "4i", 0, 0.5, 0.1256], ["Rh", "4i", 0, 0.5, 0.3771]], "relaxed_in": "r²SCAN", "starting_structure": "a calculated one from the Alexandria database"}, "ground_state": {"method": "r²SCAN", "program": "dft", "energy_above_hull_meV_per_atom": 18}, "notes_on_the_results": {"notes": ["By their coarse meshes of k-points, the list's energies can be several meV off.", "The polarisation is averaged over about 0.1 eV, and is negative since it favours the minority spin.", "Spins are opposed in all of the Fe–Mn2 pairs at 3.79 Å and in all of the Mn1–Mn2 pairs at 3.82 Å.", "This is the lowest state found from 13 collinear starts. The list's distances and energies, per Mn or Fe atom, are from rougher runs with fewer k-points, on the structure relaxed from parallel spins. With the two compared states relaxed and with the full k-points, this state lies 136 meV per Mn or Fe atom below parallel spins. The list leaves out further states, from −88 up."]}}